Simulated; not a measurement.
{"formula": "PdPt2Se4", "space_group": "Fd-3m", "property": "band gap", "method": {"name": "HSE06, without phonons or spin–orbit coupling, but for the values that name the coupling", "program": "dft", "known_error": "In our tests HSE06 closed several narrow gaps, of up to 0.3 eV, and an optical one of 0.75 eV. A zero can also be false where the real crystal has a lower symmetry."}, "notes": ["The calculation keeps the crystal's symmetry, so it could miss a gap that needs orbitals or charges to order, or atoms to pair."], "structure": {"origin_choice": 2, "cell": {"a": 10.554}, "sites": [["Pd", "8a", 0.125, 0.125, 0.125], ["Pt", "16d", 0.5, 0.5, 0.5], ["Se", "32e", 0.2611, 0.2611, 0.2611]], "relaxed_in": "r²SCAN", "starting_structure": "a calculated one from the Alexandria database"}, "values": {"band_gap_eV": 0.0, "band_gap_with_spin_orbit_eV": 0.0}, "ground_state": {"method": "r²SCAN", "program": "dft", "energy_above_hull_meV_per_atom": 21, "band_gap_eV": 0.0, "band_gap_with_spin_orbit_eV": 0.0, "magnetic_order": "none"}, "notes_on_the_results": {"notes": ["The valence and conduction bands overlap, by at least 0.06 eV.", "When HSE06 is made self-consistent with spin–orbit coupling, any gap is still under 0.05 eV."]}, "run_times": {"this_property": ["HSE06 single point with band energies (14 atoms, 4×4×4 k-mesh, bands at 2 k-points): 33 s on 16 vCPUs (AMD EPYC).", "HSE06 single point (14 atoms, 4×4×4 k-mesh): 24 s on 16 vCPUs (AMD EPYC).", "HSE06+SOC single point with band energies (14 atoms, 4×4×4 k-mesh, bands at 2 k-points): 3.9 min on 32 vCPUs (AMD EPYC).", "Together these used 2.4 vCPU-hours."]}}